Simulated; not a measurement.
{"subject": "Diffusion of one Ag adatom on Si(100)-(2×1), with one H on each dimer atom", "series": ["Adatoms on Si(100)-(2×1), with one H on each dimer atom, in which the adatom changes"], "substrate": "The cell has H₂₄Si₅₆ and one adatom, in 10.87 × 10.87 Å at 90°, and is 25.8 Å high. The slab was cut from the bulk crystal, with 7 atomic layers and an H-capped back. The lowest 2 layers and their H are held. Its lattice constants are r²SCAN+rVV10's. This is the flat monohydride, whereas a wafer that was last cleaned in HF is rougher and richer in H. The clean slab was relaxed in each semilocal method, also from one random shake, which found nothing lower by over 0.02 eV.", "method": {"r²SCAN+rVV10": "Plane-wave PAW in the DFT code, with a cutoff of 510 eV (the middle of a smooth one), 2 × 2 k-points shifted off Γ, Gaussian smearing of 0.01 eV extrapolated to zero, and a dipole correction. Spin is collinear, with a free moment. Each site and saddle is converged to 0.03 eV/Å on DFT's own forces, and each saddle's DFT curvature along its path is negative or nearly zero, unless a doubt says otherwise. Forces had an SCF tolerance of 1e-6 eV an atom, which is looser than the default. Each energy had the default, and the program's search for lower electronic states.", "rev-vdW-DF2": "Converged in the same way in the same cell, with a cutoff of 510 eV. Its points began at r²SCAN+rVV10's, and it had no search of its own for other sites or paths.", "PBEsol": "Converged in the same way in the same cell, with a cutoff of 510 eV. r²SCAN+rVV10's points didn't give its barriers, so it had a search of its own, from those paths.", "HSE06+D3(BJ)": "Single points on r²SCAN+rVV10's structures, at 510 eV, with the search for lower electronic states. D3 has its published weights, under which its coefficients can jump along a path, so the barriers are HSE06's without it. Only each route's highest saddle was repeated.", "search": "The learned potential PET-MAD-S v1.6.0, corrected to this case's 30 r²SCAN+rVV10 points, proposed the structures. From 15 unlike places it found 3 sites and traced 4 paths between sites. Exchange with the surface's atoms isn't covered. Every energy here is DFT's, but which sites a saddle joins, and the stability of each point in other directions, rest on that corrected potential. Routes that stop at a minimum beneath the surface weren't sought.", "left_out": "The energies have no zero-point or thermal part, and no spin–orbit coupling. The cell is neutral, and the surface has no defects but those named."}, "known_errors": ["Against 87 measured barriers on flat faces, mostly of metals, r²SCAN+rVV10's median error is 26% (0.08 eV), more often too high than too low, which misses our mark of 20%. Between cases that share an adatom or a substrate and differ by over 0.1 eV, it has the right order in 169 of 186 pairs, with a mean error of 47% of the mean difference. The measurements have errors too, and those of different laboratories sometimes differ severalfold. Only 9 of them aren't on metals (Ge(001), Si(001), TiO2(110), graphene), and there the median error is 31% (0.09 eV), or 26% in PBEsol.", "Against 26 measured adsorption energies of metal atoms, nearly all on metals, r²SCAN+rVV10's median error is 26% (0.53 eV; always guessing the measured median gives 15%), and it binds too strongly in 21. That misses our mark of 10%.", "A harder search from other starts, begun on another potential, was made for 19 random cases of this sort (4 slower ones, on the less symmetric faces above all, had not ended, and may do worse). It changed 1 of 18 barriers by over 0.03 eV (+0.12 eV), and 3 more had a value in only one of the searches. Rearranged structures are only met by chance, and it met one over 0.1 eV below the usual search's lowest in 4 of those cases. In one its lowest site was 0.1 eV (3%) lower.", "Thicker or wider slabs of this sort weren't tried with an adatom."], "meanings": "An adsorption energy is from the clean slab and the free atom, and is negative where the atom binds. A barrier for hopping is the highest saddle on the lowest route that was found from the adatom's lowest site to a copy of it, less that site's energy. A structure counts as rearranged, and not as a site, if an atom of the slab has left its place, or if the adatom lies over 2 Å below where it would touch the slab from above (by covalent radii). Hydrogen isn't counted in that height, and at a site the hydrogens may have turned, and one may have left its atom, by up to 4.2 Å.", "doubts": ["Some of these results are doubtful; see the notes after them."], "energies_eV": {"barrier for hopping, in the easiest direction": {"r²SCAN+rVV10": 0.081, "rev-vdW-DF2": 0.086, "PBEsol": 0.254}, "barrier for hopping, in any other direction": {"r²SCAN+rVV10": 0.698, "rev-vdW-DF2": 0.646, "PBEsol": 0.758, "HSE06": 0.486}, "adsorption energy": {"r²SCAN+rVV10": -1.197, "rev-vdW-DF2": -1.0, "PBEsol": -1.508, "HSE06+D3(BJ)": -1.076}, "adsorption energy in a structure with a surface bond to H opened": {"r²SCAN+rVV10": -0.451, "rev-vdW-DF2": -0.272, "PBEsol": -0.641}}, "not_found": ["HSE06 has no barrier for hopping in the easiest direction, as it puts the saddle's structure 0.001 eV below the site's."], "agreement_between_methods": ["The barrier for hopping spans 0.173 eV among these 3 methods, or 123% of their mean size.", "The adsorption energy spans 0.508 eV among these 4 methods, or 43% of their mean size.", "The adsorption energy in a structure with a surface bond to H opened spans 0.369 eV among these 3 methods, or 81% of their mean size.", "They agree on the sign of each energy that more than one of them gives."], "rates_per_second": {"about": "At 25, 100, 250 and 400 °C, for crossing one copy of that saddle from the site that its barrier counts from, by transition-state theory with no tunnelling or recrossing. Every method takes r²SCAN+rVV10's prefactors, which treat the adatom alone, on a held slab, as a quantum harmonic oscillator. The prefactors haven't been checked against measurements, and an error of 0.1 eV in a barrier changes a rate 49-fold at 25 °C and 5.6-fold at 400 °C.", "hopping, in the easiest direction": {"prefactor": "9.4e11, 9.4e11, 9.4e11, 9.4e11 (from vibrations of 1.1, 1.6 and 2.6 THz at the site, and 2.1 and 2.3 THz across the saddle)", "note": "The barrier is under 3 kT from 100 °C in r²SCAN+rVV10 and rev-vdW-DF2. The motion is then no longer by separate hops, and the rate is only a scale.", "r²SCAN+rVV10": "4.0e10, 7.6e10, 1.6e11, 2.3e11", "rev-vdW-DF2": "3.3e10, 6.5e10, 1.4e11, 2.1e11", "PBEsol": "4.8e7, 3.5e8, 3.4e9, 1.2e10", "fastest_over_slowest": "8.4e2, 2.2e2, 46, 20"}, "hopping, in any other direction": {"prefactor": "1.5e12, 1.5e12, 1.5e12, 1.5e12 (from vibrations of 1.1, 1.6 and 2.6 THz at the site, and 1.7 and 1.8 THz across the saddle)", "r²SCAN+rVV10": "2.4e0, 5.5e2, 2.8e5, 8.8e6", "rev-vdW-DF2": "1.8e1, 2.8e3, 8.8e5, 2.2e7", "PBEsol": "2.3e-1, 8.6e1, 7.4e4, 3.1e6", "HSE06": "9.0e3, 4.0e5, 3.1e7, 3.4e8", "fastest_over_slowest": "4.0e4, 4.7e3, 4.2e2, 1.1e2"}}, "routes_in_r²SCAN+rVV10": {"barrier for hopping, in the easiest direction": "The route runs along the dimer rows. On the corrected potential the route has 3 moves, of 1.2, 1.7 and 1.2 Å, and advances by (-2.7, -2.7) Å.", "barrier for hopping, in any other direction": "The route runs across the dimer rows. On the corrected potential the route has 4 moves, of 1.2, 4.1, 4.1 and 1.2 Å, and advances by (5.4, -5.4) Å."}, "sites_and_saddles_in_r²SCAN+rVV10": {"lowest site": {"nearest_neighbours_A": "2 Si at 2.73, 1 Si at 2.86, 1 Si at 2.87, 2 H at 2.90, 2 Si at 2.93, 2 Si at 2.94", "height_over_the_clean_slab's_outermost_atom_A": -1.73, "most_displaced_atom_of_the_slab": "H, by 0.18 Å", "adatom's_Bader_charge_e": 0.03, "adatom's_Hirshfeld_moment_muB": 0.24, "cell's_moment_muB": 1.0, "highest_filled_and_lowest_empty_level_at_the_sampled_k_points_from_the_vacuum_eV": {"r²SCAN+rVV10": [-3.81, -3.68], "HSE06+D3(BJ)": [-3.8, -3.46]}, "atoms_around_the_adatom_A": "Ag 0.00 0.00 0.00; Si 1.91 -1.92 0.37; Si -1.92 1.91 0.37; Si 1.36 1.36 -2.11; Si -1.37 -1.37 -2.11; H 1.60 -1.61 1.80; H -1.61 1.60 1.80; Si 2.80 -0.09 -0.86; Si -0.09 2.80 -0.86; Si 0.08 -2.81 -0.86; Si -2.81 0.08 -0.86; Si -0.01 -0.01 -3.52"}, "saddle of the hop in the easiest direction": {"energy_over_the_lowest_site_eV": 0.081, "nearest_neighbours_A": "2 Si at 2.63, 1 Si at 3.00", "height_over_the_clean_slab's_outermost_atom_A": -0.88, "most_displaced_atom_of_the_slab": "H, by 0.08 Å", "adatom's_Bader_charge_e": 0.02, "adatom's_Hirshfeld_moment_muB": 0.38, "cell's_moment_muB": 1.0, "highest_filled_and_lowest_empty_level_at_the_sampled_k_points_from_the_vacuum_eV": {"r²SCAN+rVV10": [-4.08, -3.79], "HSE06+D3(BJ)": [-4.07, -3.55]}, "adatom's_rough_share_of_the_motion_along_the_path": 0.98, "atoms_around_the_adatom_A": "Ag 0.00 0.00 0.00; Si -1.48 1.36 -1.69; Si 1.36 -1.49 -1.69; Si -0.06 -0.07 -3.00; H -0.20 2.86 0.91; H 2.86 -0.20 0.91; H -2.97 0.07 0.91; H 0.07 -2.97 0.91; Si -0.58 3.19 -0.50; Si 3.19 -0.58 -0.50; Si -3.31 0.45 -0.50; Si 0.45 -3.31 -0.50"}, "saddle of the hop in another direction": {"energy_over_the_lowest_site_eV": 0.698, "nearest_neighbours_A": "1 H at 2.25, 1 H at 2.26, 1 Si at 2.71, 1 Si at 2.72, 1 Si at 2.85", "height_over_the_clean_slab's_outermost_atom_A": 0.31, "most_displaced_atom_of_the_slab": "H, by 0.31 Å", "adatom's_Bader_charge_e": 0.01, "adatom's_Hirshfeld_moment_muB": 0.52, "cell's_moment_muB": 1.0, "highest_filled_and_lowest_empty_level_at_the_sampled_k_points_from_the_vacuum_eV": {"r²SCAN+rVV10": [-3.96, -3.67], "HSE06+D3(BJ)": [-3.88, -3.44]}, "adatom's_rough_share_of_the_motion_along_the_path": 0.94, "atoms_around_the_adatom_A": "Ag 0.00 0.00 0.00; H -1.68 -1.46 -0.31; H 1.48 1.69 -0.31; Si -1.88 -0.94 -1.71; Si 0.95 1.89 -1.71; Si 0.00 0.01 -2.85; Si -3.53 0.81 -1.70; Si -0.80 3.54 -1.70; H -3.91 1.16 -0.30; H -1.16 3.92 -0.30"}, "other site 1": {"energy_over_the_lowest_site_eV": 0.065, "nearest_neighbours_A": "2 Si at 2.66, 1 H at 2.71, 1 H at 2.72, 2 Si at 2.90, 1 Si at 2.96", "height_over_the_clean_slab's_outermost_atom_A": -1.07, "most_displaced_atom_of_the_slab": "H, by 0.13 Å", "adatom's_Bader_charge_e": 0.02, "adatom's_Hirshfeld_moment_muB": 0.33, "cell's_moment_muB": 1.0, "highest_filled_and_lowest_empty_level_at_the_sampled_k_points_from_the_vacuum_eV": {"r²SCAN+rVV10": [-3.93, -3.73]}, "atoms_around_the_adatom_A": "Ag 0.00 0.00 0.00; Si -2.03 0.81 -1.52; Si 0.81 -2.03 -1.52; H -0.77 2.35 1.12; H 2.35 -0.78 1.12; Si -1.13 2.65 -0.31; Si 2.65 -1.13 -0.31; Si -0.62 -0.62 -2.83; H -3.46 -0.49 1.08; H -0.49 -3.47 1.08; Si -3.83 -0.11 -0.31; Si -0.10 -3.84 -0.31; Si 0.67 3.55 -1.54; Si 3.55 0.67 -1.54; Si 2.10 2.10 -2.77"}, "structure with a surface bond to H opened": {"found": "Apart from the search, by a relaxation that began with the atom inside such a bond. Here one Si–H bond has gone from 1.49 to 3.73 Å, with that H 1.65 Å from the adatom. Any other method relaxed this structure.", "nearest_neighbours_A": "1 H at 1.65, 1 Si at 2.46, 1 H at 2.51, 1 Si at 2.63", "height_over_the_clean_slab's_outermost_atom_A": -0.2, "most_displaced_atom_of_the_slab": "H, by 2.50 Å, with its neighbours 1 Ag at 1.65 Å", "adatom's_Hirshfeld_moment_muB": 0.16, "atoms_around_the_adatom_A": "Ag 0.00 0.00 0.00; H -0.49 0.88 1.31; Si 2.13 0.06 -1.22; H -1.01 -2.29 0.18; Si 0.29 -0.88 -2.46; Si -0.64 -2.69 -1.23; H -1.27 3.42 0.22; Si -1.15 0.57 -3.67; Si -2.57 1.99 -2.40; H -3.99 0.68 0.21"}}, "in_the_other_searches": {"PBEsol": {"lowest site": {"nearest_neighbours_A": "2 Si at 2.71, 2 Si at 2.79, 2 Si at 2.90, 2 Si at 2.91", "size_of_the_adatom's_moment_muB": 0.0}, "saddle of the easiest hop": {"nearest_neighbours_A": "1 Si at 2.56, 1 Si at 2.57, 1 Si at 2.87", "size_of_the_adatom's_moment_muB": 0.0}}}, "clean_surface": {"band_edges_on_a_Γ_centred_2x2_mesh_from_the_vacuum_eV": {"r²SCAN+rVV10": [-5.19, -3.77], "HSE06+D3(BJ)": [-5.43, -3.59]}, "the_same_at_the_k_points_of_the_adatom's_runs,_which_can_miss_the_edges": {"r²SCAN+rVV10": [-5.24, -3.56], "HSE06+D3(BJ)": [-5.49, -3.37]}}, "free_atom": {"moment_muB": {"r²SCAN+rVV10": 1.0, "rev-vdW-DF2": 1.0, "PBEsol": 1.0, "HSE06+D3(BJ)": 1.0}}, "notes_on_the_results": {"doubts": ["The search's lowest site opens no bond of the surface's caps. A separate start, with the atom inside one of the surface's bonds to H, ended with one Si–H bond open, 0.75 eV higher in r²SCAN+rVV10. That is only a local minimum, and other such structures, which can be far lower, weren't sought.", "At the lowest site the atom lies within the top layers, with six or more of their atoms around it, so it is no ordinary adatom."]}, "run_times": ["r²SCAN+rVV10 relaxation of a clean slab (80 atoms): 49 s on 16 vCPUs (AMD EPYC).", "search for sites and paths on the learned potential PET-MAD-S v1.6.0 (81 atoms): 280 s on 8 vCPUs (AMD EPYC).", "r²SCAN+rVV10 single points that steer the search in the DFT code, 7 runs (81 atoms): 32 to 143 s each on 16 vCPUs (AMD EPYC, Intel Xeon, Intel Xeon 6975P-C).", "search for sites and paths on the learned potential PET-MAD-S v1.6.0, corrected to the DFT points so far, 8 runs (81 atoms): 147 to 1,451 s each on 8 vCPUs (AMD EPYC, Intel Xeon).", "r²SCAN+rVV10 points that settle a minimum, and its search for lower states, in the DFT code, 2 runs (81 atoms): 172 to 272 s each on 16 vCPUs (AMD EPYC, Intel Xeon 6975P-C).", "r²SCAN+rVV10 points that settle a saddle, and its search for lower states, in the DFT code, 3 runs (81 atoms): 212 to 287 s each on 16 vCPUs (AMD EPYC, Intel Xeon 6975P-C).", "r²SCAN+rVV10 single point of a clean slab, with the search for lower states, in the DFT code (80 atoms): 44 s on 16 vCPUs (AMD EPYC).", "r²SCAN+rVV10 states of a free atom in the DFT code (1 atoms): 31 s on 8 vCPUs (AMD EPYC).", "r²SCAN+rVV10 single point of a clean slab, for its band edges, in the DFT code (80 atoms): 6 s on one H200.", "r²SCAN+rVV10 points that settle a minimum, and its search for lower states, in the DFT code (81 atoms): 64 s on one H100.", "rev-vdW-DF2 relaxation of a clean slab, 2 runs (80 atoms): 25 to 51 s each on 16 vCPUs (AMD EPYC).", "rev-vdW-DF2 points that settle a minimum, and its search for lower states, in the DFT code (81 atoms): 50 s on one H100.", "PBEsol relaxation of a clean slab, 2 runs (80 atoms): 16 to 35 s each on 16 vCPUs (AMD EPYC).", "PBEsol points that settle a minimum, and its search for lower states, in the DFT code (81 atoms): 32 s on one H100.", "r²SCAN+rVV10 single points for the adatom's vibrations in the DFT code, 3 runs (81 atoms): 191 to 471 s each on 16 vCPUs (AMD EPYC, Intel Xeon).", "rev-vdW-DF2 single point of a clean slab, with the search for lower states, in the DFT code (80 atoms): 38 s on 16 vCPUs (AMD EPYC).", "rev-vdW-DF2 states of a free atom in the DFT code (1 atoms): 23 s on 8 vCPUs (AMD EPYC).", "rev-vdW-DF2 points that settle a minimum, and its search for lower states, in the DFT code, 2 runs (81 atoms): 129 to 226 s each on 16 vCPUs (Intel Xeon 6975P-C).", "rev-vdW-DF2 points that settle a saddle, and its search for lower states, in the DFT code, 3 runs (81 atoms): 116 to 230 s each on 16 vCPUs (AMD EPYC, Intel Xeon).", "PBEsol single point of a clean slab, with the search for lower states, in the DFT code (80 atoms): 31 s on 16 vCPUs (AMD EPYC).", "PBEsol states of a free atom in the DFT code (1 atoms): 12 s on 8 vCPUs (AMD EPYC).", "PBEsol points that settle a minimum, and its search for lower states, in the DFT code, 3 runs (81 atoms): 82 to 330 s each on 16 vCPUs (AMD EPYC, Intel Xeon).", "PBEsol points that settle a saddle, and its search for lower states, in the DFT code, 9 runs (81 atoms): 78 to 1,223 s each on 16 vCPUs (AMD EPYC, Intel Xeon, Intel Xeon 6975P-C).", "PBEsol single points that steer the search in the DFT code, 16 runs (81 atoms): 23 to 90 s each on 16 vCPUs (AMD EPYC, AMD EPYC 9755, Intel Xeon, Intel Xeon 6975P-C, Intel Xeon Platinum 8488C).", "HSE06+D3(BJ) single point of a clean slab, with the search for lower states, in the DFT code (80 atoms): 23 s on one H200.", "HSE06+D3(BJ) states of a free atom in the DFT code (1 atoms): 24 s on 8 vCPUs (AMD EPYC).", "HSE06+D3(BJ) single point of a clean slab, for its band edges, in the DFT code (80 atoms): 9 s on one H200.", "HSE06+D3(BJ) single points, with the search for lower states, in the DFT code (81 atoms): 1,052 s on 32 vCPUs (AMD EPYC)."]}